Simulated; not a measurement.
{"formula": "In4SeS5", "space_group": "Pmmn", "property": "refractive index and optical absorption", "method": {"name": "r²SCAN+rVV10 by independent particles, moved to HSE06's gap, without excitons, local fields, phonons or spin–orbit coupling", "program": "dft", "known_error": "In our tests on 54 crystals with direct gaps over 1.2 eV, it missed the refractive index measured below the gap by 3% on average, while Abbe numbers were about a quarter too high, and absorption near the edge was often only half the measured."}, "notes": ["The onsets share the error of HSE06's gap. In our tests on 150 semiconductors to which it gave 1 to 4 eV, HSE06 missed the measured gap by 0.3 eV on average, and was up to about 1 eV too narrow in ionic ones."], "caution": "Some of these results are doubtful; see the notes after them.", "values": {"refractive_index_at_long_wavelengths": 2.64, "electronic_permittivity": 6.95, "refractive_index_at_589_nm": 2.84, "refractive_index_at_589_nm_by_polarisation": {"along a": 2.81, "along b": 2.68, "along c": 3.03}, "birefringence_at_long_wavelengths": 0.157, "birefringence_at_589_nm": 0.356, "abbe_number": null, "onset_of_direct_absorption_at_1_per_μm_eV": 1.47, "onset_above_band_gap_eV": 0.21, "onset_of_direct_absorption_at_10_per_μm_eV": 3.02, "direct_absorption_at_589_nm_per_μm": 3.5, "efficiency_of_an_ideal_solar_cell_0.5_μm_thick_by_direct_absorption_percent": 26.6}, "structure": {"origin_choice": 2, "cell": {"a": 7.76, "b": 10.235, "c": 6.12}, "sites": [["In", "4e", 0.25, 0.5095, 0.0135], ["In", "4f", 0.0015, 0.25, 0.5058], ["Se", "2a", 0.25, 0.25, 0.7854], ["S", "2b", 0.25, 0.75, 0.2382], ["S", "8g", 0.004, 0.5639, 0.7522]], "relaxed_in": "r²SCAN+rVV10", "starting_structure": "a calculated one from the Alexandria database"}, "ground_state": {"method": "r²SCAN+rVV10", "program": "dft", "energy_above_hull_meV_per_atom": 69, "magnetic_order": "none"}, "notes_on_the_results": {"notes": ["Every transition is moved up by 0.47 eV, which makes the least direct gap 1.27 eV, as in HSE06. That is also its band gap.", "The transition across r²SCAN+rVV10's least direct gap, at Γ, is allowed: its Kane energy 2|p|²/m is 1.47 eV, as a mean over polarisations (0.00 along a, 4.4 along b and 0.00 along c).", "Some polarisation reaches 1 per μm at 1.29 eV, and at 2.01 eV all of them do, a spread of 0.72 eV. By axis, it is first reached at 2.01 eV along a, 1.29 eV along b and 1.75 eV along c.", "Up to 8 eV, the mean ε₂, smoothed, has peaks of 8.6 at 4.9 eV and 10 at 6.2 eV.", "Light of 589 nm lies above the direct gap, so the index there is the real part of a complex one, which we haven't tested and which can change fast with the wavelength. The mean index rises by 0.0965 from 656 to 486 nm, for an Abbe number of 19.1, which doesn't count, since the crystal absorbs at or near those wavelengths.", "Sunlight (AM1.5G) offers 36.8 mA/cm² above the band gap of 1.27 eV, of which a film 500 nm thick on a mirror, with no reflection at its front, absorbs 29.9. With only the radiative loss of a perfect absorber with that gap, a film's efficiency would be 26.6%.", "The remaining notes are on the crystal's structure and ground state.", "At its size, the gap in r²SCAN+rVV10 is typically 20 to 40% too narrow, by our tests, and can be under half the real one."]}, "run_times": {"this_property": ["HSE06 single point with band energies (20 atoms, 54 k-points, bands at 4 k-points): 49 s on 32 vCPUs (AMD EPYC).", "r²SCAN+rVV10 single point with independent-particle optics, 2 runs (20 atoms, 72 k-points): 24 s (1 k-point for the optics, 30 empty bands) and 4.7 min (89 empty bands) on 16 vCPUs (AMD EPYC).", "Together these used 1.8 vCPU-hours."]}}